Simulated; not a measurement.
{"formula": "K4Ac3US8", "space_group": "R-3m", "property": "electric field gradients and quadrupole couplings", "method": {"name": "r²SCAN+rVV10", "program": "dft", "known_error": "In our tests on 74 crystals, none a known magnet or with a U, 83 quadrupole couplings lay typically 10% from the measured ones, but small ones can be far off, and in four salts with nearly degenerate d orbitals Fe's Mössbauer splittings were mostly 1.6 to 3 times too large."}, "notes": ["The gradients are for atoms at rest. Vzz is the tensor's principal value of largest size. A coupling is the size of eQVzz/h, for the isotope's tabulated quadrupole moment Q (Stone, IAEA, INDC(NDS)-0833, 2021). A site's number counts its element's sites in the structure's order.", "Spin–orbit coupling is left out, which can move the gradients at and beside U. In our tests it moved some heavy elements' by next to nothing, and Bi's in Bi₂Se₃ by over half.", "We haven't compared a gradient at Ac with measurement, so the known error doesn't cover it.", "The gradients are those of the magnetic state, whose order, uneven filling of the orbitals or slight distortion can give a site a gradient or an asymmetry that the structure's symmetry forbids. Where it makes a site's atoms differ, the largest is given. An NQR line leaves out the hyperfine field of that order, which would split it.", "The remaining notes are on the crystal's structure and ground state.", "A partly filled 5f shell has several states in r²SCAN, and a calculation can end in one that is up to 0.1 eV per atom above the lowest, with another gap and another ranking of the magnetic orders.", "The ground state's moments on uranium are the spins alone, without the orbital moments that spin–orbit coupling brings. The real moments on uranium, and their order, may be quite different, or they may vanish.", "r²SCAN puts the filled 5f levels of uranium too high and the empty ones too low, so the real gap may be much wider than r²SCAN's.", "With spin–orbit coupling a gap in r²SCAN+rVV10 is usually too narrow, so it needn't be nearer the real one than the gap without.", "r²SCAN+rVV10 can choose the wrong magnetic order, or give one to a crystal that really has none."], "caution": "The crystal's structure or ground state is in some doubt; see the notes after the results.", "values": {"sites": {"K1": {"Vzz_1e21_V_per_m2": -0.61, "asymmetry": 0.0, "Vzz_axis": "along c", "isotope": "39K", "quadrupole_coupling_size_MHz": 0.885, "highest_NQR_line_MHz": 0.443}, "K2": {"Vzz_1e21_V_per_m2": -0.94, "asymmetry": 0.47, "Vzz_axis": "at 46° to its shortest bond (to S)", "isotope": "39K", "quadrupole_coupling_size_MHz": 1.37, "highest_NQR_line_MHz": 0.711}, "Ac": {"Vzz_1e21_V_per_m2": 15.1, "asymmetry": 0.3}, "U": {"Vzz_1e21_V_per_m2": null}, "S1": {"Vzz_1e21_V_per_m2": 0.65, "asymmetry": 0.0, "isotope": "33S", "quadrupole_coupling_size_MHz": 1.09, "highest_NQR_line_MHz": 0.544}, "S2": {"Vzz_1e21_V_per_m2": 1.13, "asymmetry": 0.24, "isotope": "33S", "quadrupole_coupling_size_MHz": 1.9, "highest_NQR_line_MHz": 0.96}}}, "structure": {"cell": {"a": 8.691, "c": 21.868}, "sites": [["K", "3a", 0, 0, 0], ["K", "9e", 0.5, 0, 0], ["Ac", "9d", 0.5, 0, 0.5], ["U", "3b", 0, 0, 0.5], ["S", "6c", 0, 0, 0.2404], ["S", "18h", 0.1605, 0.8395, 0.5714]], "relaxed_in": "r²SCAN+rVV10", "starting_structure": "a calculated one from the Alexandria database"}, "ground_state": {"method": "r²SCAN+rVV10", "program": "dft", "energy_above_hull_meV_per_atom": 12, "magnetic_order": "antiferromagnetic", "kind_of_order_is_decided_in_this_method": false}, "notes_on_the_results": {"notes": ["In 10²¹ V/m², Vzz comes out as +6.86 (asymmetry 0.00) at U. That isn't given as a value, since the f shell may be partly filled, and this calculation can't be relied on for which of its orbitals are filled.", "The remaining notes are on the crystal's structure and ground state.", "The magnetic order is undecided, since the lowest states are too close to rank with confidence. The spins lie 8.7 Å or more apart and hardly couple, so they would be paramagnetic at all but the lowest temperatures.", "The gap depends on the order: in r²SCAN+rVV10 and on the same k-points, another state, with a net moment of 3.0 μB per formula unit, has a gap that is 0.09 eV narrower.", "The ground state's band edges weren't searched for again with spin–orbit coupling, so its gap with that may be too wide."]}, "run_times": {"this_property": ["r²SCAN+rVV10 single point with electric field gradients (32 atoms, 54 k-points, spin-polarised): 4.4 min on 16 vCPUs (Intel Xeon)."]}}